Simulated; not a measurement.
{"formula": "AgSnF5", "space_group": "C2/c", "property": "phonon spectrum", "method": {"name": "harmonic phonons by finite displacements in r²SCAN", "program": "Our DFT code for the forces and phonopy 4.13 for the dynamical matrices, with our own scripts for the force constants, their interpolation and the sums", "known_error": "In our tests of r²SCAN, 11 of 136 crystals with a measured structure had an imaginary mode, and in 7 crystals whose lowest mode was at 20i to 73i cm⁻¹, VASP's lay within 9 cm⁻¹ of it. Those tests had phonopy's usual interpolation, and not this one, which hasn't been tested against measurement. It's least sure for the softest sound waves, which it can make too stiff or too soft, above all in layers, chains or molecules."}, "notes": ["The force constants are from frozen waves at 6 distinct wavevectors, on a superlattice that is at least 11 Å across.", "The LO–TO splitting is from Born charges and ε∞ found by perturbation theory in our DFT code with r²SCAN.", "The optical frequencies at Γ are without the shift of the longitudinal modes.", "The zone's boundary is listed only where a wave doubles the cell.", "A negative frequency is an imaginary one.", "Wavevectors q are in the reciprocal axes of the conventional cell.", "The values leave out spin–orbit coupling.", "The remaining notes are on the crystal's structure and ground state.", "r²SCAN puts Cu's and Ag's filled d levels too high, so such a compound's gap is typically 1 to 2 eV too narrow, and can close."], "caution": "Some of these results are doubtful; see the notes after them.", "structure": {"cell": {"a": 9.198, "b": 6.723, "c": 8.168, "beta": 113.83}, "sites": [["Ag", "4e", 0, 0.4852, 0.25], ["Sn", "4a", 0, 0, 0], ["F", "4e", 0, 0.0305, 0.25], ["F", "8f", 0.0453, 0.2842, 1.003], ["F", "8f", 0.2248, 0.0605, 0.6089]], "relaxed_in": "r²SCAN", "starting_structure": "a calculated one from the Alexandria database"}, "values": {"has_imaginary_modes": true, "most_imaginary_frequency_cm-1": -28, "most_imaginary_at": "q = (1/2, 1/2, 0)", "highest_frequency_cm-1": 652, "optical_frequencies_at_gamma_cm-1": [-23, 36, 37, 60, 68, 72, 76, 89, 91, 99, 124, 124, 125, 135, 143, 147, 158, 171, 188, 198, 213, 213, 224, 228, 231, 235, 237, 247, 303, 475, 488, 503, 525, 559, 563, 580, 606, 606, 607], "highest_longitudinal_frequency_at_gamma_cm-1": 652, "frequencies_at_zone_boundary_cm-1": {"q = (1/2, 1/2, 0)": [-28, 24, 38, 42, 50, 54, 56, 60, 61, 78, 82, 95, 99, 121, 125, 126, 132, 139, 157, 160, 180, 187, 189, 213, 218, 220, 232, 237, 241, 252, 259, 296, 470, 487, 508, 526, 573, 577, 580, 604, 606, 637], "q = (1, 0, 0)": [-27, 15, 24, 28, 36, 40, 55, 69, 72, 77, 94, 94, 97, 121, 123, 124, 133, 136, 158, 163, 166, 195, 196, 213, 218, 223, 230, 231, 244, 244, 261, 300, 488, 504, 526, 535, 561, 566, 580, 606, 607, 613], "q = (1/2, 1/2, 1/2)": [-14, 31, 33, 40, 44, 48, 64, 72, 87, 87, 90, 98, 105, 109, 128, 128, 133, 138, 152, 153, 190, 192, 206, 207, 226, 229, 232, 236, 249, 249, 254, 261, 475, 484, 511, 513, 578, 582, 597, 600, 612, 620], "q = (0, 0, 1/2)": [25, 25, 40, 40, 54, 54, 62, 62, 78, 78, 87, 87, 105, 105, 121, 121, 138, 138, 168, 168, 192, 192, 204, 204, 220, 220, 233, 233, 243, 243, 278, 278, 484, 484, 526, 526, 561, 561, 599, 599, 618, 618], "q = (1, 0, 1/2)": [32, 32, 39, 39, 45, 45, 59, 59, 77, 77, 88, 88, 108, 108, 127, 127, 134, 134, 166, 166, 188, 188, 205, 205, 229, 229, 241, 241, 244, 244, 252, 252, 500, 500, 518, 518, 564, 564, 599, 599, 613, 613]}, "dispersion_cm-1": {"(ζ, 0, 0)": {"ζ = 0": [-23, 0, 0, 0, 36, 37, 61, 68, 73, 76, 89, 91, 99, 124, 124, 133, 141, 143, 147, 160, 171, 189, 198, 213, 218, 224, 228, 235, 237, 247, 249, 303, 475, 488, 503, 525, 561, 563, 580, 606, 607, 652], "ζ = 1/2*": [-25, 10, 17, 37, 41, 41, 52, 64, 70, 80, 86, 94, 98, 123, 126, 130, 134, 138, 157, 159, 170, 193, 197, 210, 213, 224, 232, 235, 240, 248, 253, 302, 489, 502, 507, 525, 561, 565, 582, 604, 606, 635], "ζ = 1": [-27, 15, 24, 28, 36, 40, 55, 69, 72, 77, 94, 94, 97, 121, 123, 124, 133, 136, 158, 163, 166, 195, 196, 213, 218, 223, 230, 231, 244, 244, 261, 300, 488, 504, 526, 535, 561, 566, 580, 606, 607, 613]}, "(0, ζ, 0)": {"ζ = 0": [-23, 0, 0, 0, 36, 37, 60, 68, 73, 89, 91, 99, 102, 124, 124, 125, 135, 143, 148, 158, 171, 188, 198, 213, 213, 224, 231, 235, 237, 247, 257, 306, 475, 488, 503, 525, 559, 580, 599, 606, 607, 621], "ζ = 1/2*": [-28, 16, 37, 45, 45, 54, 57, 58, 62, 74, 93, 99, 105, 120, 122, 124, 131, 138, 156, 160, 178, 185, 190, 212, 214, 227, 230, 233, 250, 254, 256, 296, 471, 489, 503, 526, 574, 575, 602, 606, 608, 612], "ζ = 2/3*": [-29, 21, 38, 39, 40, 50, 62, 62, 64, 71, 93, 99, 101, 120, 122, 124, 133, 135, 160, 160, 173, 186, 194, 213, 216, 227, 230, 231, 248, 253, 258, 296, 475, 503, 503, 526, 573, 574, 597, 606, 608, 610], "ζ = 1": [-27, 15, 24, 28, 36, 40, 55, 69, 72, 77, 94, 94, 97, 121, 123, 124, 133, 136, 158, 163, 166, 195, 196, 213, 218, 223, 230, 231, 244, 244, 261, 300, 488, 504, 526, 535, 561, 566, 580, 606, 607, 613]}, "(0, 0, ζ)": {"ζ = 0": [-23, 0, 0, 0, 36, 37, 64, 68, 73, 76, 89, 91, 99, 124, 124, 125, 141, 143, 147, 159, 171, 198, 207, 213, 224, 228, 229, 235, 237, 247, 272, 303, 475, 488, 503, 557, 563, 566, 580, 606, 607, 625], "ζ = 1/4*": [7, 19, 23, 35, 46, 51, 56, 72, 76, 78, 82, 94, 98, 119, 123, 124, 134, 141, 145, 175, 179, 198, 207, 207, 222, 225, 231, 235, 240, 246, 272, 294, 478, 489, 508, 548, 561, 563, 590, 603, 611, 623], "ζ = 1/2": [25, 25, 40, 40, 54, 54, 62, 62, 78, 78, 87, 87, 105, 105, 121, 121, 138, 138, 168, 168, 192, 192, 204, 204, 220, 220, 233, 233, 243, 243, 278, 278, 484, 484, 526, 526, 561, 561, 599, 599, 618, 618]}}, "density_of_states": {"bin_width_cm-1": 40, "percent_of_modes": [7, 14, 10, 13, 8, 13, 8, 2, 0, 0, 0, 1, 6, 2, 7, 7, 0], "percent_imaginary": 1.5}, "mean_frequency_cm-1": null, "zero_point_energy_meV_per_atom": null, "vibrational_entropy_J_per_K_mol_atoms": null, "isochoric_heat_capacity_J_per_K_mol_atoms": null}, "ground_state": {"method": "r²SCAN", "program": "our DFT code", "energy_above_hull_meV_per_atom": 2, "magnetic_order": "none"}, "notes_on_the_results": {"notes": ["For the interpolation, each force constant, apart from the dipoles' part, which is summed by Ewald's method, is shared among its pair's periodic images, with weights that fall as the seventh power of their distance, and the shares are then adjusted to meet Born and Huang's conditions of rotational invariance and zero stress. That leaves the modes at the superlattice's own wavevectors as they were calculated.", "There are imaginary modes at 4 of the 6 wavevectors that were calculated. The lowest calculated mode is 28i cm⁻¹ at q = (1/2, 1/2, 0). It has 95% of its kinetic energy on F. F moves furthest. So the crystal would distort at 0 K, unless zero-point motion prevents it. Heat can make such a structure stable, which harmonic phonons can't show.", "The sums over the modes don't count as values, since they need every mode to be real. With every imaginary mode, which is 1.5% of all, taken as a real one of the same size, the sums over the zone give a mean frequency of 239 cm⁻¹, a zero-point energy of 44.4 meV per atom, and at 298 K an entropy of 33.0 and a heat capacity of 21.5 J/(K·mol of atoms). The lowest gap in the spectrum runs from 306 to 470 cm⁻¹.", "The dispersion's lines are in the reciprocal axes of the conventional cell, and run from Γ up to the wave that doubles the primitive cell. A point with * is interpolated, which is least sure for the lowest branches, and can make a real mode imaginary, or an imaginary one real. At ζ = 0 the longitudinal modes have their shift for that direction. A mode with * that lies below the lowest calculated one may be the interpolation's own error."]}, "run_times": {"this_property": ["Our DFT code, r²SCAN single point (14 atoms, 128 k-points): 18 s on 4 vCPUs (AMD EPYC).", "Our DFT code, r²SCAN single point, 107 runs: from 11 s (14 atoms, 128 k-points) to 30 s (28 atoms, 64 k-points) on 16 vCPUs (AMD EPYC), summing to 37 min.", "Our DFT code, r²SCAN DFPT permittivity and Born charges with their ground state (14 atoms, 75 k-points, further k-points of its own for the field's response): 53 s on 16 vCPUs (AMD EPYC).", "phonopy, phonon spectrum and thermal properties from given force constants (14 atoms): 4 s on 4 vCPUs (AMD EPYC).", "phonopy, phonon spectrum and thermal properties from given force constants (14 atoms): 30 s on 1 vCPU (Intel Xeon).", "phonopy, phonon density of states from given force constants (14 atoms): 9 s on 1 vCPU (Intel Xeon).", "phonopy, phonon dispersion from given force constants (14 atoms): 1 s on 1 vCPU (Intel Xeon).", "Together these used 10 vCPU-hours."]}}